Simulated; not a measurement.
{"formula": "NbIBrCl2", "space_group": "Immm", "property": "spin–orbit splittings at the band edges", "method": {"name": "r²SCAN with spin–orbit coupling", "program": "dft", "known_error": "In our tests on 11 semiconductors with no atom heavier than tellurium, r²SCAN's split-off energies were typically 5% under the measured ones (in Carrier and Wei, arXiv:cond-mat/0403409), while its gaps are usually too narrow, and its spin splittings have had only one test against measurement (Sakano et al., arXiv:1205.3005)."}, "notes": ["The bands, and so the gap, were made self-consistent with spin–orbit coupling, with no atom moved.", "The crystal has an inversion, which with time reversal keeps every level twofold, so no band's spins are split.", "Coordinates of k are in the reciprocal axes of the conventional cell.", "The remaining notes are on the crystal's structure and ground state.", "The gap of a halide in r²SCAN+rVV10 is typically 25 to 35% too narrow, by our tests."], "structure": {"cell": {"a": 7.35, "b": 8.098, "c": 9.613}, "sites": [["Nb", "4e", 0.2926, 0, 0], ["I", "4i", 0, 0, 0.2026], ["Br", "4j", 0.5, 0, 0.2158], ["Cl", "8n", 0.2639, 0.2847, 0]], "relaxed_in": "r²SCAN+rVV10", "starting_structure": "a calculated one from the Open Quantum Materials Database"}, "values": {"r²SCAN_gap_without_the_coupling_eV": 1.24, "r²SCAN_gap_with_the_coupling_eV": 1.17, "valence_top_at": "Γ", "conduction_bottom_at": "near k = (0.01, 0.13, 0)", "valence_spin_splitting_meV": 0, "valence_spin_splitting_coefficient_α_eV_Å": 0, "conduction_spin_splitting_meV": 0, "conduction_spin_splitting_coefficient_α_eV_Å": 0}, "ground_state": {"method": "r²SCAN+rVV10", "program": "dft", "energy_above_hull_meV_per_atom": 3, "magnetic_order": "none"}, "notes_on_the_results": {"notes": ["Without the coupling, neither edge is a threefold level that lies clear of the other bands, so no split-off energy is given."]}, "run_times": {"this_property": ["r²SCAN single point, 2 runs (10 atoms): 9 s (45 k-points) and 20 s (5×5×5 k-mesh) on 4 vCPUs (Intel Xeon).", "r²SCAN single point with band energies, 2 runs (10 atoms, 45 k-points): 12 s (bands at 21 k-points) and 19 s (bands at 54 k-points) on 4 vCPUs (Intel Xeon).", "r²SCAN+SOC single point with band energies (10 atoms, 45 k-points, with a search for the band edges over many further k-points): 8 s on 16 vCPUs (AMD EPYC).", "Together these used 6.1 vCPU-minutes."]}}